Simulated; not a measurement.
{"formula": "Cs3CuF7", "space_group": "P4/mbm", "property": "band gap", "method": {"name": "HSE06, without phonons or spin–orbit coupling", "program": "dft", "known_error": "In our tests on 44 magnetic insulators of 3d metals, HSE06 missed the measured gap, mostly an edge of absorption, by 0.7 eV on average, and was usually too wide."}, "notes": ["HSE06 can hold up moments and open a false gap in a compound of more than divalent copper that is really a metal.", "The remaining notes are on the crystal's structure and ground state.", "Without a U, r²SCAN can turn an insulating oxide or halide with moments into a metal.", "r²SCAN can give a metal moments that are too large, or that the real one lacks, and can choose the wrong order."], "caution": "The crystal's structure or ground state is in some doubt; see the notes after the results.", "values": {"band_gap_eV": 0.45, "gap_type": "direct", "valence_top_at": "Z", "conduction_bottom_at": "Z", "least_direct_gap_eV": 0.45, "sizes_of_the_largest_moments_within_atomic_spheres_μB": {"Cu": 0.54, "F": 0.14}}, "structure": {"cell": {"a": 8.226, "c": 6.308}, "sites": [["Cs", "2a", 0, 0, 0], ["Cs", "4h", 0.1863, 0.6863, 0.5], ["Cu", "2d", 0, 0.5, 0], ["F", "2b", 0, 0, 0.5], ["F", "4g", 0.1523, 0.6523, 0], ["F", "8k", 0.3869, 0.8869, 0.2101]], "relaxed_in": "r²SCAN", "starting_structure": "a calculated one from the Alexandria database"}, "ground_state": {"method": "r²SCAN", "program": "dft", "energy_above_hull_meV_per_atom": 2, "band_gap_eV": 0.0, "magnetic_order": "ferrimagnetic", "kind_of_order_is_decided_in_this_method": false}, "notes_on_the_results": {"notes": ["Both edges belong to the minority spin.", "The valence bands are as high at Γ, to within 0.01 eV.", "The remaining notes are on the crystal's structure and ground state.", "The magnetic order is undecided, since the lowest states are too close to rank with confidence.", "In its magnetic order, a distortion strains the crystal by up to 0.4%, which is averaged out in the structure that is given.", "The ground state's Fermi level lies less than 0.1 eV below a gap of about 0.8 eV, with 2 holes between them for every 22 atoms."]}, "run_times": {"this_property": ["HSE06 single point with band energies, 3 runs (22 atoms, 54 k-points, spin-polarised): from 40 s (bands at 4 k-points) to 2.4 min (bands at 6 k-points) on 32 vCPUs, summing to 3.8 min.", "PBEsol+U single point, 6 runs (22 atoms, 8 k-points, spin-polarised): 21 to 46 s each on 4 vCPUs (Intel Xeon), summing to 3.4 min.", "PBEsol+U search for the lowest filling of the orbitals (22 atoms, 8 k-points, spin-polarised, light settings): 2.0 min on 4 vCPUs (Intel Xeon).", "Together these used 2.4 vCPU-hours."]}}